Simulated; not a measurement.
{"formula": "EuIrGe3", "space_group": "I4mm", "property": "the elastic constants, and the bulk, shear and Young's moduli", "method": {"name": "small strains, starting from the crystal as relaxed in r²SCAN", "program": "our DFT code", "run_in": "r²SCAN", "as_run": ["Our DFT code strained the relaxed crystal, in r²SCAN."], "in_general": "The cell is strained slightly along each independent direction, its atoms are relaxed, and the elastic constants are read from the stresses, in the ground state's own method and magnetic order. The moduli are Hill's means for a dense polycrystal at 0 K. They say how a perfect crystal gives at first, and nothing of when it yields or breaks. Our DFT code, VASP or ABINIT gives the forces and stresses, and our own scripts fit the constants to them. Outside our DFT code they also relax the atoms, and they correct VASP's stress for its cutoff."}, "notes": ["Our DFT code strained the relaxed crystal, in r²SCAN."], "values": {"bulk_modulus_in_GPa": 102, "shear_modulus_in_GPa": 48, "Young's_modulus_in_GPa": 124}, "structure": {"cell": {"a": 4.426, "c": 10.055}, "sites": [["Eu", "2a", 0, 0, 0], ["Ir", "2a", 0, 0, 0.346], ["Ge", "2a", 0, 0, 0.5831], ["Ge", "4b", 0, 0.5, 0.2414]], "relaxed_in": "r²SCAN", "starting_structure": "a calculated one from the Materials Project"}, "notes_on_the_results": {"notes": ["Elastic constants in GPa (atoms relaxed under strains of about 2%, x along a and y in the plane of a and b, averaged over magnetic domains): C₁₁ = 176, C₁₂ = 51.6, C₁₃ = 72.2, C₃₃ = 175, C₄₄ = 43.1, C₆₆ = 45.4.", "A polycrystal, by Hill's mean: bulk modulus 102 GPa, shear modulus 48.0 GPa, Young's modulus 124 GPa, Poisson's ratio 0.30."]}, "run_times": {"this_calculation": ["Our DFT code, r²SCAN relaxation in a fixed cell for the elastic constants, 9 runs (10 atoms, 11×11×11 k-mesh, spin-polarised): from 11 min (3 steps) to 28 min (5 steps) on 16 vCPUs (AMD EPYC), summing to 2.8 h."]}}